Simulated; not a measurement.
{"formula": "Sc3Rh4Al", "space_group": "R-3m", "property": "electric field gradients and quadrupole couplings", "method": {"name": "r²SCAN", "program": "dft", "known_error": "In our tests on 74 crystals, 83 quadrupole couplings of various elements lay typically 10% from the measured ones, and within 25% four times in five, though small ones can be far off."}, "notes": ["The gradients are for atoms at rest. Vzz is the tensor's principal value of largest size. A coupling is the size of eQVzz/h, for the isotope's tabulated quadrupole moment Q (Stone, IAEA, INDC(NDS)-0833, 2021). A site's number counts its element's sites in the structure's order."], "caution": "Some of these results are doubtful; see the notes after them.", "values": {"sites": {"Sc1": {"Vzz_1e21_V_per_m2": 0.33, "asymmetry": 0.0, "isotope": "45Sc", "quadrupole_coupling_size_MHz": 1.75, "highest_NQR_line_MHz": 0.376}, "Sc2": {"Vzz_1e21_V_per_m2": 0.26, "asymmetry": 0.0, "isotope": "45Sc", "quadrupole_coupling_size_MHz": 1.37, "highest_NQR_line_MHz": 0.294}, "Rh1": {"Vzz_1e21_V_per_m2": 4.39, "asymmetry": 0.0}, "Rh2": {"Vzz_1e21_V_per_m2": -3.02, "asymmetry": 0.0}, "Al": {"Vzz_1e21_V_per_m2": -0.16, "asymmetry": 0.0, "Vzz_axis": "along c (towards a neighbouring Rh)", "isotope": "27Al", "quadrupole_coupling_size_MHz": 0.55, "highest_NQR_line_MHz": 0.165}}}, "structure": {"cell": {"a": 4.457, "c": 21.842}, "sites": [["Sc", "3a", 0, 0, 0], ["Sc", "6c", 0, 0, 0.2463], ["Rh", "6c", 0, 0, 0.126], ["Rh", "6c", 0, 0, 0.377], ["Al", "3b", 0, 0, 0.5]], "relaxed_in": "r²SCAN", "starting_structure": "a calculated one from the Alexandria database"}, "ground_state": {"method": "r²SCAN", "program": "dft", "energy_above_hull_meV_per_atom": 21, "magnetic_order": "none"}, "notes_on_the_results": {"notes": ["At Al, a coarser mesh of k-points changes the gradient by 6%.", "By Löwdin's projections, Al's p orbital along the axis of Vzz holds 0.81 electrons, and the two across it 0.80 each on average. These counts move charge from anions to cations, so they compare only between sites with like neighbours, and to about 0.03 electron. In our tests an imbalance of under 0.2 electron followed the gradient poorly.", "At Sc1, Sc2, Rh1 and Rh2, a coarser mesh of k-points may change the gradient by up to a quarter, or by 0.04 × 10²¹ V/m² where it is small."]}, "run_times": {"this_property": ["r²SCAN single point with electric field gradients (8 atoms, 2,916 k-points): 14 s on 16 vCPUs (AMD EPYC).", "r²SCAN single point with electric field gradients (8 atoms, 1,372 k-points): 21 s on 4 vCPUs (AMD EPYC).", "r²SCAN single point (8 atoms, 864 k-points): 25 s on 4 vCPUs (AMD EPYC).", "Together these used 6.8 vCPU-minutes."]}}